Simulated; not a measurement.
{"formula": "Ca2AsPO7", "space_group": "Cm", "property": "piezoelectric response", "method": {"name": "r²SCAN, from the Berry phases and stresses of strained cells, the Born charges and the vibrations at Γ, at 0 K", "program": "dft", "known_error": "In our tests of r²SCAN on three crystals like wurtzite, d₃₃ was 2 to 20% from the measured one, and a soft crystal's coefficients, or those whose electrons' and atoms' parts largely cancel, can be much further off."}, "notes": ["The coefficients are the independent ones of one domain, in Voigt's notation, with x along a and y in the plane of a and b. e is for a held strain, and d for a free crystal. Both change sign in the inverted crystal.", "The remaining notes are on the crystal's structure and ground state.", "The gap in r²SCAN is typically 20 to 30% too narrow, by our tests."], "structure": {"cell": {"a": 6.946, "b": 9.217, "c": 4.781, "beta": 100.84}, "sites": [["Ca", "4b", 0, 0.1928, 0], ["As", "2a", 0.2847, 0, 0.5874], ["P", "2a", 0.7253, 0, 0.4142], ["O", "2a", 0.148, 0, 0.2635], ["O", "2a", 0.5294, 0, 0.5433], ["O", "2a", 0.8857, 0, 0.6808], ["O", "4b", 0.2276, 0.363, 0.2344], ["O", "4b", 0.2668, 0.1523, 0.7683]], "relaxed_in": "r²SCAN", "starting_structure": "a calculated one from the Open Quantum Materials Database"}, "values": {"largest_longitudinal_e_C_per_m2": 0.87, "largest_longitudinal_d_pC_per_N": 5.6, "largest_shear_d_pC_per_N": 12.8, "size_of_hydrostatic_d_pC_per_N": 4.4, "largest_longitudinal_g_mV_m_per_N": 69.2, "largest_thickness_coupling_k2_percent": 5.6, "largest_shear_thickness_coupling_k2_percent": 4.4, "largest_clamped_film_e31f_C_per_m2": 0.54, "largest_harvesting_figure_GPa": 4.1, "e_C_per_m2": {"e11": 0.77, "e12": 0.06, "e13": 0.09, "e15": -0.24, "e24": 0.26, "e26": -0.13, "e31": -0.19, "e32": -0.06, "e33": -0.19, "e35": 0.02}, "d_pC_per_N": {"d11": 5.1, "d12": 0.7, "d13": -1.7, "d15": -3.7, "d24": 8.5, "d26": -9.6, "d31": -0.8, "d32": 0.7, "d33": -1.6, "d35": 0.1}, "elastic_constants_GPa": {"C11": 161, "C12": 42.7, "C13": 59.0, "C22": 130, "C23": 80.6, "C33": 127, "C44": 57.5, "C55": 55.7, "C66": 35.4, "C15": -7.2, "C25": 29.3, "C35": 11.1, "C46": 24.1}}, "ground_state": {"method": "r²SCAN", "program": "dft", "energy_above_hull_meV_per_atom": 25, "magnetic_order": "none"}, "notes_on_the_results": {"notes": ["The longitudinal e is largest in size along (x, y, z) = (−0.96, 0.00, 0.28), at −0.87 C/m². Of that, −0.03 comes from the electrons with the atoms held, and −0.84 from the atoms' shifts.", "A plate's most nearly longitudinal thickness vibration has a coupling k² of up to 5.6%, with the plate's normal along (x, y, z) = (−0.98, 0.00, 0.22). Along it, the static permittivity with the cell held is 8.6, and the stiffness against stretching is 167 GPa. A shear thickness vibration's k² is up to 4.4%, with the normal along b. Its motion is along (x, y, z) = (0.85, 0.00, −0.53), with an e of 0.25 C/m² in size and a stiffness at zero field of 19.9 GPa. The static permittivity along that normal is 7.6.", "In a film that its substrate holds in the plane, the transverse coefficient e₃₁,f, which is the charge on its faces for a stretch in the plane, is up to 0.54 C/m² in size, with the film's normal along (x, y, z) = (−0.35, 0.93, 0.10). With that normal, e₃₁,f is −0.54 C/m² for a stretch along (x, y, z) = (0.85, 0.36, −0.38), against −0.06 for one across that. Of the −0.54, −0.03 comes from the electrons with the atoms held, and −0.51 from the atoms' shifts, to which the vibration at 74 cm⁻¹ (90% O, by kinetic energy) gives −0.43. The harvesting figure e₃₁,f²/ε is up to 4.1 GPa, with the normal along (x, y, z) = (−0.36, 0.93, 0.08), where the film's relative permittivity is 7.9.", "In size, the largest longitudinal d is 5.6 pC/N, along (x, y, z) = (−0.97, 0.00, 0.22). The largest voltage coefficient g of a plate with electrodes on its faces, which is d over the free crystal's permittivity, both along its normal, is 69.2 mV m/N, along (x, y, z) = (−0.98, 0.00, 0.19). The largest shear coefficient of any cut is 12.8 pC/N in size, with the field along b, and the shear in a plane that contains the field. The hydrostatic coefficient, which is the polarisation that an equal pressure on all sides gives, is 4.4 pC/N in size."]}, "run_times": {"this_property": ["r²SCAN DFPT Γ-point phonons, permittivity and Born charges with their ground state (11 atoms, 75 k-points, further k-points of its own for the field's response): 23 s on 16 vCPUs (AMD EPYC).", "r²SCAN single point with Berry-phase polarisation, 9 runs (11 atoms, 150 k-points): 19 to 59 s each on 4 vCPUs, summing to 3.7 min.", "Together these used 21 vCPU-minutes."]}}